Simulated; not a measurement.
{"formula": "HgCdS2", "space_group": "Pna2_1", "property": "Seebeck coefficient against doping and temperature", "of": {"carriers": "holes"}, "method": {"name": "Boltzmann equation at a constant relaxation time, on r²SCAN's bands with spin–orbit coupling and without rVV10", "program": "The DFT code and BoltzTraP2 26.3.1", "known_error": "In our tests on 18 doped crystals with gaps under 1 eV in r²SCAN, it missed 76 measured coefficients by 24 μV/K in the median, and nine in ten by under 100. Our checks add no k-points between the lines that a note describes, so a value can occasionally be off by several times what they show, above all where many bands cross near an edge, as in a supercell."}, "notes": ["Each mass is that of one parabolic band with as many holes and the same conductivity or Seebeck coefficient. Those are of the holes alone, and count the undoped crystal's own among them.", "The values without an axis are for grains of all orientations side by side.", "While one sign of carrier conducts, the coefficient depends on how the relaxation time changes with energy, and not on its length. The second set of values has scattering in proportion to the density of states, which in doped crystals missed measurements by more, nearly always falling short, and sometimes had the wrong sign.", "Doping only moves the Fermi level in the static crystal's bands, which is crude at 10²¹ per cm³. Phonon drag and polarons are left out, and whether the crystal can be so doped or so heated isn't calculated.", "The remaining notes are on the crystal's structure and ground state.", "Without spin–orbit coupling, a narrow gap in r²SCAN+rVV10 of a compound of Sb, Te, Hg or Tl can be too wide as well as too narrow."], "caution": "Some of these results are doubtful; see the notes after them.", "structure": {"cell": {"a": 7.2, "b": 8.304, "c": 6.777}, "sites": [["Hg", "4a", 0.0834, 0.1245, 0], ["Cd", "4a", 0.0838, 0.6245, 0.0002], ["S", "4a", 0.0821, 0.6237, 0.6261], ["S", "4a", 0.0844, 0.1269, 0.6224]], "relaxed_in": "r²SCAN+rVV10", "starting_structure": "a calculated one from the Alexandria database"}, "values": {"net_doping_per_cm3": [1e+18, 1e+19, 1e+20, 1e+21], "seebeck_coefficient_microvolt_per_K": {"300 K": [557, 361, 181, 60], "600 K": [659, 466, 273, 109], "900 K": [131, 508, 326, 145]}, "seebeck_coefficient_with_scattering_by_density_of_states_microvolt_per_K": {"300 K": [466, 276, 121, 37], "600 K": [374, 390, 208, 71], "900 K": [-453, null, 256, 100]}, "seebeck_coefficient_by_axis_microvolt_per_K": {"a": {"300 K": [552, 356, 176, 59], "600 K": [655, 461, 269, 108], "900 K": [148, 506, 322, 144]}, "b": {"300 K": [552, 356, 176, 59], "600 K": [653, 460, 267, 104], "900 K": [null, 502, 319, 139]}, "c": {"300 K": [570, 374, 194, 63], "600 K": [672, 479, 285, 116], "900 K": [106, 519, 337, 153]}}, "conductivity_over_relaxation_time_1e18_per_ohm_m_s": {"300 K": [0.025, 0.25, 2.5, 24], "600 K": [0.024, 0.24, 2.4, 24], "900 K": [0.049, 0.24, 2.3, 23]}, "conductivity_over_relaxation_time_by_axis_1e18_per_ohm_m_s": {"a": {"300 K": [0.027, 0.27, 2.6, 24], "600 K": [0.026, 0.25, 2.5, 24], "900 K": [0.049, 0.25, 2.4, 23]}, "b": {"300 K": [0.027, 0.27, 2.6, 24], "600 K": [0.025, 0.25, 2.5, 23], "900 K": [0.049, 0.24, 2.4, 22]}, "c": {"300 K": [0.02, 0.2, 2.1, 24], "600 K": [0.022, 0.22, 2.2, 23], "900 K": [0.048, 0.23, 2.3, 23]}}, "undoped_seebeck_coefficient_microvolt_per_K": {"600 K": -489, "900 K": -315}, "undoped_seebeck_coefficient_with_scattering_by_density_of_states_microvolt_per_K": {"600 K": -578, "900 K": -372}, "undoped_seebeck_coefficient_by_axis_microvolt_per_K": {"a": {"600 K": -477, "900 K": -308}, "b": {"600 K": null, "900 K": -311}, "c": {"600 K": -508, "900 K": -325}}, "undoped_conductivity_over_relaxation_time_1e18_per_ohm_m_s": {"600 K": 0.0042, "900 K": 0.079}, "undoped_conductivity_over_relaxation_time_by_axis_1e18_per_ohm_m_s": {"a": {"600 K": 0.0041, "900 K": 0.078}, "b": {"600 K": null, "900 K": 0.078}, "c": {"600 K": 0.0043, "900 K": 0.082}}, "undoped_carriers_of_each_sign_per_cm3": {"600 K": 1.6e+16, "900 K": 3.4e+17}, "fermi_level_below_the_valence_band_top_eV": {"300 K": [-0.09, -0.03, 0.05, 0.2], "600 K": [-0.25, -0.13, 0.0, 0.19], "900 K": [-0.43, -0.26, -0.07, 0.17]}, "conductivity_mass_in_electron_masses": {"300 K": [1.1, 1.1, 1.1, 1.2], "600 K": [1.2, 1.2, 1.2, 1.2], "900 K": [1.2, 1.2, 1.2, 1.2]}, "seebeck_mass_in_electron_masses": {"300 K": [1.6, 1.6, 1.8, 2.0], "600 K": [1.9, 1.9, 1.9, 2.0], "900 K": [1.9, 1.9, 1.9, 1.9]}, "highest_power_factor_over_relaxation_time_1e10_W_per_m_K2_s": {"300 K": 9.7, "600 K": 29, "900 K": 48}, "doping_at_that_power_factor_per_cm3": {"300 K": 4e+20, "600 K": 7e+20, "900 K": 1e+21}, "seebeck_coefficient_at_that_power_factor_microvolt_per_K": {"300 K": 97, "600 K": 128, "900 K": 148}, "with_a_coefficient_of_at_least_100_microvolt_per_K": {"highest_power_factor_over_relaxation_time_1e10_W_per_m_K2_s": {"300 K": 9.7}, "doping_at_that_power_factor_per_cm3": {"300 K": 4e+20}, "seebeck_coefficient_at_that_power_factor_microvolt_per_K": {"300 K": 100}}, "gap_of_these_bands_eV": 0.72}, "ground_state": {"method": "r²SCAN+rVV10", "program": "dft", "energy_above_hull_meV_per_atom": 25, "magnetic_order": "none"}, "notes_on_the_results": {"notes": ["The undoped crystal's own electrons and holes change the coefficient by 10 μV/K or more up to 10¹⁹ per cm³ at 900 K, and the second set's often at heavier doping and lower temperature too. Those values hang on the gap, and on giving electrons and holes the same relaxation time. r²SCAN usually makes a gap too narrow. HSE06 gives these bands a gap of 1.33 eV.", "The bands have a gap of 0.72 eV, against a gap of 0.75 eV without spin–orbit coupling.", "Within 0.3 eV of their top, the valence bands have maxima at Γ (one valley), at Γ (one valley, 0.03 eV lower) and at Γ (one valley, in one spin–orbit branch, 0.10 eV lower). Where the coupling parts the spins, a valley that is named for a point may lie beside it.", "The sums count the calculated bands' states within 1.2 eV of the band edges, with BoltzTraP2's limit on the Fermi function's argument (fd._FD_XMAX) set to 60. For the second set, our script finds the mean squared velocity at each energy in bins of 0.005 meV, on up to eight randomly shifted k-meshes.", "BoltzTraP2 interpolated the bands from 433 k-points that symmetry leaves distinct, and misses further points near the edges by about 1 meV. The crystal's lattice planes lie up to 8.3 Å apart, so each k-point near a band edge was put on a line of 12 across the zone, at right angles to those planes. As a check, the sums were repeated with lines of half as many, and with a Fourier series that is smoother from one line to the next, each time with other random shifts. That changes the given tables of Seebeck coefficients and conductivities by 5% or less, with a coefficient's size taken as at least 86 μV/K and at most 500. Any that it changes by over 5%, or doesn't give, is null, as is an axis's coefficient wherever its conductivity is. So is any mass or power factor that rests on one, or itself changes by over 10%, or whose best doping isn't settled.", "The undoped values hang on the gap, and the coefficient above all on the assumption that electrons and holes have the same relaxation time. At 600 K they hold only for a perfect crystal, since a real one's defects can outnumber so few carriers. At 300 K so few carriers cross the gap that they aren't given.", "The highest power factor is sought among the dopings of 10¹⁷ to 10²¹ per cm³ that give the coefficient the carriers' own sign, and leave the Fermi level within 0.5 eV of the gap. At 300 K its coefficient is under 100 μV/K in size, so the carriers' own conduction of heat would leave a poor thermoelectric."]}, "run_times": {"this_property": ["r²SCAN single point, 2 runs (16 atoms): 27 s (36 k-points) and 38 s (96 k-points) on 4 vCPUs (AMD EPYC).", "r²SCAN single point with band energies (16 atoms, 72 k-points, bands at 93 k-points): 34 s on 16 vCPUs (AMD EPYC).", "r²SCAN single point with band energies (16 atoms, 72 k-points, bands at 4 k-points): 43 s on 4 vCPUs (AMD EPYC).", "r²SCAN+SOC single point with band energies, 4 runs (16 atoms, 48 k-points): from 45 s (bands at 26 k-points) to 76 s (bands at 61 k-points) on 16 vCPUs (AMD EPYC), summing to 3.7 min.", "r²SCAN+SOC single point with band energies, 2 runs (16 atoms, 48 k-points): 4.7 min (bands at 159 k-points) and 16 min (bands at 158 k-points) on 16 vCPUs (Intel Xeon).", "BoltzTraP2, band interpolation and Boltzmann transport, 3 runs (16 atoms, 18 bands): from 21 s (433 irreducible k-points) to 29 s (333 irreducible k-points) on 4 vCPUs (AMD EPYC), summing to 78 s.", "BoltzTraP2, band interpolation and search for valleys (16 atoms, 18 bands, 122 irreducible k-points): 5 s on 4 vCPUs (AMD EPYC).", "Together these used 6.8 vCPU-hours."]}}